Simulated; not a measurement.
{"formula": "ScZr4Ru", "space_group": "C2/m", "property": "optical response and colour of a metal", "method": {"name": "r²SCAN", "program": "dft", "known_error": "In our tests on 21 metals, its reflectance near 633 nm missed the measured one by 4 percentage points in the median, but by 19 to 28 in copper, TiN and AuAl₂, and in an earlier test by 38 in VN."}, "notes": ["The spectrum is that of independent particles, without local fields or spin–orbit coupling. The free electrons' damping isn't calculated, but taken as 0.1 eV. The transitions between bands are smeared by 0.1 eV, and their lifetimes, which would smooth peaks and dips, are left out.", "A reflectance is a flat surface's at normal incidence, and the colour is that of its mirror reflection in daylight. They and ε are means over polarisations. The film is free-standing and has that mean ε, and the sunlight is AM1.5G. The sphere is far smaller than the wavelength, and a value for a range is a mean over photon energy. The dip is the lowest clear local minimum from 390 to 750 nm, and its place is only rough.", "The lowest plasmon is taken as the first energy at which ε₁ rises through zero with an ε₂ under 2, or under 5 if that zero is sharp. The strongest peak of energy loss can lie far higher. Over 8 eV ε₁ often grazes zero, so the plasmon can be many eV wide, and another zero could have counted. Its energy hasn't been tested against measurement."], "structure": {"cell": {"a": 10.438, "b": 4.858, "c": 6.054, "beta": 124.12}, "sites": [["Sc", "2a", 0, 0, 0], ["Zr", "4i", 0.2882, 0, 0.6449], ["Zr", "4i", 0.3552, 0, 0.1974], ["Ru", "2c", 0, 0, 0.5]], "relaxed_in": "r²SCAN", "starting_structure": "a calculated one from the Alexandria database"}, "values": {"unscreened_plasma_energy_of_free_electrons_eV": 3.04, "least_unscreened_plasma_energy_over_polarisations_eV": 2.96, "polarisation_of_plasmon_and_onset": "none, as they are those of the mean ε", "lowest_plasmon_eV": 15.91, "interband_onset_eV": null, "reflectance_percent": {"450 nm": 57, "550 nm": 53, "633 nm": 58, "650 nm": 58}, "permittivity_at_633_nm": {"ε1": 0.54, "ε2": 27}, "dip_in_reflectance": {"wavelength_nm": 540, "reflectance_percent": 53}, "interband_ε2": {"0.5 eV": 70, "0.75 eV": 50, "1 eV": 38, "1.25 eV": 33, "1.5 eV": 31, "2 eV": 26, "3 eV": 18, "5 eV": 8.7}, "colour_CIELAB": {"L*": 79, "a*": 3, "b*": -2, "C*": 3}, "sunlight_absorbed_by_an_opaque_piece_percent": 41, "daylight_through_a_10_nm_film_percent": 19, "width_of_hyperbolic_range_eV": 0.0, "absorption_of_a_small_sphere_in_water_um2_per_um3": {"400 to 700 nm": 11, "700 to 1350 nm": 4.2}, "mean_interband_ε2_from_800_to_2500_nm": 42}, "ground_state": {"method": "r²SCAN", "program": "dft", "energy_above_hull_meV_per_atom": 55, "magnetic_order": "none"}, "notes_on_the_results": {"notes": ["The free electrons' plasma energy is 3.04 eV (3.1 along b, 3.0 perpendicular to the ab plane and 3.0 along a). The mean ε₁ first rises through zero at 0.94 eV, but with an ε₂ of 42 that is too damped to count as a plasmon. The lowest zero that is sharp, or has little loss, is the plasmon at 15.91 eV.", "The mean ε₂ of the transitions between bands is already over 1 at 0.3 eV, the lowest energy that is looked at, so no onset is given. A clear window, in which it stays under 1 just above the plasmon, is looked for only where the plasmon lies under 5 eV.", "At 633 nm, by axis, ε is −1.9 + 28i at 10° from c, 1.1 + 29i along b and 2.5 + 23i at 24° from a. Depending on the polarisation, the reflectance runs from 54 to 60%, a contrast of 6 points.", "The absorption of a small sphere of it in water has no strong, clear peak between 0.5 and 5 eV, but rises to 58 μm² per μm³ by 5 eV. The sphere's plasmon needs ε₁ near −3.5 and a small ε₂.", "From 0.40 eV to 1.17 eV, ε₁ is negative for one polarisation and positive for another, and that is the widest of several such stretches. But to count as hyperbolic it has to be larger in size than ε₂ in both, and no such range is 0.05 eV wide. Within that stretch it comes nearest at 0.60 eV, where ε is −15 + 52i at 12° from a and 12 + 66i at 22° from c."]}, "run_times": {"this_property": ["r²SCAN single point with independent-particle optics (6 atoms, 480 k-points, 240-point k-mesh for the optics, 106 bands, k·p interpolation between the k-points): 72 s on 4 vCPUs (AMD EPYC)."]}}